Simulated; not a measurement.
{"formula": "C8H18I4Si2", "space_group": "P-1", "property": "effective masses", "method": {"name": "r²SCAN+rVV10 without spin–orbit coupling or phonons, as the bare bands' conductivity masses, averaged over each edge's carriers at 300 K", "program": "The DFT code and BoltzTraP2 26.3.1", "known_error": "We have no test on crystals of molecules, whose masses depend strongly on the functional, and whose real carriers often hop as small polarons."}, "notes": ["A carrier's mass is the harmonic mean over directions.", "The distance to the next band is the least at one k-point, among the states within 0.1 eV of the edge.", "Spin–orbit coupling on its heavy atoms can change the masses markedly.", "Coordinates of k are in the reciprocal axes of the conventional cell.", "The remaining notes are on the crystal's structure and ground state.", "In a crystal of molecules, the gap in r²SCAN+rVV10 was typically 35 to 45% narrower than by G₀W₀ in our tests."], "structure": {"cell": {"a": 7.658, "b": 7.988, "c": 8.704, "alpha": 100.56, "beta": 106.51, "gamma": 115.08}, "sites": [["Si", "2i", 0.023, 0.0567, 0.1438], ["C", "2i", 0.0768, 0.3168, 0.2451], ["C", "2i", 0.1252, 0.3578, 0.4357], ["C", "2i", 0.1147, 0.6634, 0.8407], ["C", "2i", 0.2682, 0.4659, 0.2245], ["H", "2i", 0.0084, 0.7428, 0.5426], ["H", "2i", 0.0777, 0.5129, 0.7788], ["H", "2i", 0.1527, 0.6881, 0.9765], ["H", "2i", 0.1615, 0.5086, 0.4941], ["H", "2i", 0.2617, 0.3465, 0.5022], ["H", "2i", 0.2555, 0.7653, 0.828], ["H", "2i", 0.235, 0.4515, 0.0907], ["H", "2i", 0.3085, 0.615, 0.2945], ["H", "2i", 0.4066, 0.451, 0.2761], ["I", "2i", 0.2945, 0.181, 0.8321], ["I", "2i", 0.3287, 0.0329, 0.3101]], "relaxed_in": "r²SCAN+rVV10", "starting_structure": "a measured one from the Crystallography Open Database"}, "values": {"electron_mass_mₑ": 0.71, "electron_masses_by_direction_mₑ": {"at 2° from [101]": 0.28, "at 12° from [10−1]": 1.8, "at 7° from the normal to the ac plane": 15}, "electron_density_of_states_mass_mₑ": 1.6, "effective_density_of_conduction_states_at_300_K_per_cm3": 5.1e+19, "conduction_bottom_at": "zone-boundary point k = (0, 0.5, −0.5)", "distance_to_the_next_conduction_band_eV": 0.63, "hole_mass_mₑ": 1.3, "hole_masses_by_direction_mₑ": {"at 12° from the normal to the ab plane": 0.8, "at 10° from a": 1.4, "at 12° from the normal to the ac plane": 3.1}, "hole_density_of_states_mass_mₑ": 1.4, "effective_density_of_valence_states_at_300_K_per_cm3": 4.2e+19, "valence_top_at": "zone-boundary point k = (0, 0.5, −0.5)", "distance_to_the_next_valence_band_eV": 0.48}, "ground_state": {"method": "r²SCAN+rVV10", "program": "dft", "energy_above_hull_meV_per_atom": 42, "magnetic_order": "none"}, "run_times": {"this_property": ["r²SCAN+rVV10 single point with band energies, 5 runs (32 atoms, 3×3×3 k-mesh): from 8 s (bands at 76 k-points) to 25 s (bands at 261 k-points) on 16 vCPUs, summing to 78 s.", "BoltzTraP2, band interpolation and Boltzmann transport (32 atoms, 3 bands, 581 irreducible k-points): 5 s on 4 vCPUs (AMD EPYC).", "Together these used 21 vCPU-minutes."]}}